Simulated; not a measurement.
{"formula": "NiCu4Au2", "space_group": "I4/mmm", "property": "Bader charges", "method": {"name": "r²SCAN, with Bader's analysis of the density", "program": "our DFT code", "known_error": "In our tests on over 100 crystals, our DFT code's and VASP's mean charges of an element differed by 0.01 e in the median, and by about 0.3 e at most, in perchlorates, where our DFT code's match a calculation with all the electrons."}, "notes": ["A Bader charge is not an oxidation state: in a salt it's usually smaller, and in an alloy it also counts how the atoms share the space.", "Our own script averages the atoms' charges, and gives any maximum of the density on a bond between two like atoms of a non-metal or metalloid to those atoms.", "Electrons between the atoms, as in an electride, count as an atom's unless the density has a maximum there.", "The values leave out spin–orbit coupling."], "structure": {"cell": {"a": 5.138, "c": 7.481}, "sites": [["Ni", "2a", 0, 0, 0], ["Cu", "8f", 0.25, 0.25, 0.25], ["Au", "4c", 0, 0.5, 0]], "relaxed_in": "r²SCAN", "starting_structure": "a calculated one from the Alexandria database"}, "values": {"mean_charges_e": {"Ni": 0.08, "Cu": 0.23, "Au": -0.5}, "mean_basin_volumes_Å3": {"Ni": 11.2, "Cu": 12.1, "Au": 19.7}}, "ground_state": {"method": "r²SCAN", "program": "our DFT code", "energy_above_hull_meV_per_atom": 103, "magnetic_order": "none"}, "run_times": {"this_property": ["Our DFT code, r²SCAN single point with Bader charges (7 atoms, 10×10×10 k-mesh): 27 s on 4 vCPUs (Intel Xeon)."]}}